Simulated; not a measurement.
{"formula": "La2YRhAl3Si2", "space_group": "Amm2", "property": "electric field gradients and quadrupole couplings", "method": {"name": "r²SCAN", "program": "dft", "known_error": "In our tests on 74 crystals, 83 quadrupole couplings of various elements lay typically 10% from the measured ones, and within 25% four times in five, though small ones can be far off."}, "notes": ["The gradients are for atoms at rest. Vzz is the tensor's principal value of largest size. A coupling is the size of eQVzz/h, for the isotope's tabulated quadrupole moment Q (Stone, IAEA, INDC(NDS)-0833, 2021). A site's number counts its element's sites in the structure's order."], "caution": "Some of these results are doubtful; see the notes after them.", "structure": {"cell": {"a": 4.332, "b": 12.531, "c": 7.045}, "sites": [["La", "4d", 0, 0.207, 0], ["Y", "2a", 0, 0, 0.3823], ["Rh", "2a", 0, 0, 0.7911], ["Al", "2b", 0.5, 0, 0.0246], ["Al", "4e", 0.5, 0.1071, 0.6721], ["Si", "4e", 0.5, 0.1555, 0.2975]], "relaxed_in": "r²SCAN", "starting_structure": "a calculated one from the Open Quantum Materials Database"}, "values": {"sites": {"La": {"Vzz_1e21_V_per_m2": -5.35, "asymmetry": 0.62, "isotope": "139La", "quadrupole_coupling_size_MHz": 26.6, "highest_NQR_line_MHz": 5.48}, "Y": {"Vzz_1e21_V_per_m2": 1.07, "asymmetry": 0.83}, "Rh": {"Vzz_1e21_V_per_m2": -2.8, "asymmetry": 0.19}, "Al1": {"Vzz_1e21_V_per_m2": -2.56, "asymmetry": 0.18, "Vzz_axis": "along a", "isotope": "27Al", "quadrupole_coupling_size_MHz": 9.09, "highest_NQR_line_MHz": 2.71}, "Al2": {"Vzz_1e21_V_per_m2": -2.71, "asymmetry": 0.41, "Vzz_axis": "along a", "isotope": "27Al", "quadrupole_coupling_size_MHz": 9.6, "highest_NQR_line_MHz": 2.79}, "Si": {"Vzz_1e21_V_per_m2": -4.23, "asymmetry": 0.35}}}, "ground_state": {"method": "r²SCAN", "program": "dft", "energy_above_hull_meV_per_atom": 43, "magnetic_order": "none"}, "notes_on_the_results": {"notes": ["By Löwdin's projections, Al1's p orbital along the axis of Vzz holds 0.89 electrons, and the two across it 0.66 each on average; Al2's p orbital along the axis of Vzz holds 0.86 electrons, and the two across it 0.66 each on average. These counts move charge from anions to cations, so they compare only between sites with like neighbours, and to about 0.03 electron. In our tests such counts followed large changes of a gradient, but not always those of about 10%.", "At La, Y, Rh and Si, a coarser mesh of k-points may change the gradient by up to a quarter, or by 0.04 × 10²¹ V/m² where it is small.", "Where the asymmetry is near 1, Vzz's sign and axis say little."]}, "run_times": {"this_property": ["r²SCAN single point with electric field gradients, 2 runs (9 atoms): 14 s (960 k-points) and 29 s (2,112 k-points) on 16 vCPUs (AMD EPYC).", "r²SCAN single point (9 atoms, 480 k-points): 38 s on 4 vCPUs (AMD EPYC).", "Together these used 14 vCPU-minutes."]}}